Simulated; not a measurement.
{"series": "Knocking atoms off bare Al(111), then modified (added F: 9 in the cell, or 10.9 per nm²), along the normal", "what_changes": "the kicked atoms", "about": "These values are gathered from the members' own records, and the series may have further members that aren't given here. A pair of members is compared in the methods that have both. The methods disagree on it if two put it in opposite orders, each by more than any stated margin, and it's otherwise too close to tell if one is within that margin. Signs are counted likewise. A percentage is null where the mean size is within the margin. Agreement between methods doesn't show that they're right.", "quantities": [{"quantity": "the least kick that takes it off, in eV", "methods_and_checks": ["Molecular dynamics in r²SCAN in VASP, on few k-points, with each threshold found to within 3%. Where surfaces are compared, each has one site, chosen for its few bonds to the host, and beside a foreign atom if any is. It needn't be the easiest site. A group's atoms all get the same velocity, and the threshold for a recoil of just one of them could be quite different. A sample was searched again in other functionals. Three thresholds in r²SCAN were checked against electron-beam damage. A threshold's largest part is the energy to free an atom, which was checked by 24 elements' cohesive energies, without zero-point or spin–orbit terms. In r²SCAN those are a mean of 0.36 eV (6%) off, and the differences between elements 0.51 eV (25%), of which 94% have the right sign. The three thresholds meet the marks that were set beforehand, but those differences miss theirs, of 20%, so a comparison between elemental solids is rough."], "members": [{"member": "AlF from atom 54, with 7 bonds to Al", "note": "It probably has to squeeze past another atom.", "r²SCAN": 4.26}, {"member": "AlF from atom 57, with 4 bonds to F", "note": "AlF₂ leaves.", "r²SCAN": 8.12}, {"member": "F from atom 68, with 1 bond to Al", "r²SCAN": 8.55}]}, {"quantity": "the frozen removal energy, in eV", "methods_and_checks": ["In VASP, on few k-points. The energy to take the kicked atoms far away with every atom frozen, theirs and the slab's, as single points on the r²SCAN structure. The slab and the free atoms are each neutral, and each the lowest that a few starting spins led to. The other methods start from r²SCAN's electronic states, and only rVV10 has long-range dispersion. Nothing relaxes, so it's more than a desorption energy. It can't be measured."], "members": [{"member": "AlF from atom 54, with 7 bonds to Al", "r²SCAN": 4.59, "r²SCAN+rVV10": 4.8, "PBEsol": 4.42, "RPBE": 3.52}, {"member": "AlF from atom 57, with 4 bonds to F", "r²SCAN": 7.79, "r²SCAN+rVV10": 7.95, "PBEsol": 7.23, "RPBE": 6.19}, {"member": "F from atom 68, with 1 bond to Al", "r²SCAN": 7.04, "r²SCAN+rVV10": 7.06, "PBEsol": 7.24, "RPBE": 6.73}], "agreement": {"margin": 0.1, "all methods": {"on_each_member's_sign": {"agree": 3, "disagree": 0}, "on_each_pair's_order": {"agree": 2, "disagree": 1}}, "r²SCAN+rVV10 against r²SCAN": {"on_each_member's_sign": {"agree": 3, "disagree": 0}, "on_each_pair's_order": {"agree": 3, "disagree": 0}, "mean_difference": 0.13, "mean_absolute_difference_as_percent_of_the_mean_size": 2.0, "mean_absolute_difference_in_changes_between_members_as_percent_of_their_mean_size": 5.9}, "PBEsol against r²SCAN": {"on_each_member's_sign": {"agree": 3, "disagree": 0}, "on_each_pair's_order": {"agree": 2, "disagree": 0, "too_close_to_tell": 1}, "mean_difference": -0.177, "mean_absolute_difference_as_percent_of_the_mean_size": 4.8, "mean_absolute_difference_in_changes_between_members_as_percent_of_their_mean_size": 23.7}, "RPBE against r²SCAN": {"on_each_member's_sign": {"agree": 3, "disagree": 0}, "on_each_pair's_order": {"agree": 2, "disagree": 1}, "mean_difference": -0.993, "mean_absolute_difference_as_percent_of_the_mean_size": 15.3, "mean_absolute_difference_in_changes_between_members_as_percent_of_their_mean_size": 40.3}}}]}